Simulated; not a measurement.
{"formula": "V6AuGe", "space_group": "Pm-3", "property": "magnetic ground state among collinear orders", "method": {"name": "r²SCAN", "program": "dft", "known_error": "On metals of V to Ni other than oxides and halides in our tests, it told rightly whether a magnet has a net moment or is an antiferromagnet in 82 of 96, made strong magnets' net moments 14% too large on average, and gave moments to 13 of 22 that have no magnetic order. Its competing phases and elements may have used any of our builds. Put on one zero, their energies agreed within 0.13 meV per atom in nine of ten, but about one magnetic run in fifty ended in another state."}, "notes": ["The moments are spins alone, and a site's is that within a sphere whose radius is about 0.4 of its atom's shortest bond.", "The values with spin–orbit coupling rest on a further run, with no atom moved and the spins started along c. All the others leave it out.", "Plain r²SCAN's moments in the antiferromagnetic metals that we tested were about right where the measured ones are large, but 1 to 2 μB too high where those are about 2 μB or less. Plain r²SCAN also gives moments, small or large, to many metals that have no magnetic order."], "caution": "Some of these results are doubtful; see the notes after them.", "structure": {"cell": {"a": 4.839}, "sites": [["V", "6f", 0.2536, 0, 0.5], ["Au", "1a", 0, 0, 0], ["Ge", "1b", 0.5, 0.5, 0.5]], "relaxed_in": "r²SCAN", "starting_structure": "a calculated one, made by putting other elements into a structure from the Materials Project or the Crystallography Open Database and relaxing it with the learned potential PET-OMat"}, "values": {"magnetic_order": "antiferromagnetic", "kind_of_order_is_decided_in_this_method": true, "net_moment_μB_per_formula_unit": 0.0, "site_moments_μB": {"V": [1.1, -1.1]}, "with_spin_orbit": {"sizes_of_spin_moments_μB": {"V": 1.09}}, "without_it_on_the_same_k_points": {"sizes_of_spin_moments_μB": {"V": 1.1}}, "list_of_orders": [{"order": "spins opposed in 2/3 of the V–V pairs at 2.36 Å, 2/3 at 2.44 Å and 2/3 at 2.94 Å (0.4 to 1.0 μB on V)", "energy_meV_per_magnetic_atom": -3.7}, {"order": "spins opposed in 2/3 of the V–V pairs at 2.36 Å, 2/3 at 2.44 Å and 1/3 at 2.94 Å (0.4 to 1.0 μB on V)", "energy_meV_per_magnetic_atom": -3.4}, {"order": "the ground state's order (spins opposed in all of the V–V pairs at 2.36 Å, all at 2.44 Å and half at 2.94 Å)", "energy_meV_per_magnetic_atom": -2.6}, {"order": "spins opposed in all of the V–V pairs at 2.36 Å, 2/3 at 2.44 Å and half at 2.94 Å (0.5 to 0.9 μB on V)", "energy_meV_per_magnetic_atom": -1.7}, {"order": "parallel spins (0.4 μB on V)", "energy_meV_per_magnetic_atom": 0}]}, "ground_state": {"method": "r²SCAN", "program": "dft", "energy_above_hull_meV_per_atom": 17}, "notes_on_the_results": {"notes": ["By their coarse meshes of k-points, the list's energies can be several meV off.", "Spins are opposed in all of the V–V pairs at 2.38 Å and in all at 2.45 Å. The spins form alternating (111) layers, 1.4 Å apart.", "This is the lowest state found from 15 collinear starts. The list's distances and energies, per V, are from rougher runs with fewer k-points, on the structure relaxed from parallel spins. With the two compared states relaxed and with the full k-points, this state lies 15.6 meV per V below parallel spins. The order that is lowest in the list has no final run to set against this one, so the pattern of the opposed spins is in doubt. The list leaves out further states, from +3.9 up.", "In its magnetic order, a distortion strains the crystal by up to 1.0% and shifts atoms by up to 0.04 Å, which is averaged out in the structure that is given."]}}